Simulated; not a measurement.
{"formula": "La2Ir3Sn", "space_group": "R-3m", "property": "Mössbauer parameters", "of": {"nucleus": "119Sn"}, "method": {"name": "r²SCAN", "program": "dft", "known_error": "In our tests its isomer shifts missed 27 measured ones by 0.12 mm/s on average, and its splittings were typically a quarter off, and too large for tin(II)."}, "notes": ["The parameters are for atoms at rest. Velocities are for the γ ray of 23.87 keV. The splitting has the sign of eQVzz, for the excited level's tabulated quadrupole moment Q of −132 mb (Stone, IAEA, INDC(NDS)-0833, 2021).", "The isomer shift is against CaSnO₃ or SnO₂, from the density at the nucleus by a straight line that is fitted to the measured shifts of 27 sites. How well it ranks similar crystals hasn't been tested.", "Spin–orbit coupling is left out, which can move the gradients at and beside Ir and Sn. In our tests it moved some heavy elements' by next to nothing, and Bi's in Bi₂Se₃ by over half."], "values": {"sites": {"Sn": {"isomer_shift_mm_per_s": 1.4, "quadrupole_splitting_mm_per_s": 0.3, "Vzz_1e21_V_per_m2": -3.64, "asymmetry": 0, "Vzz_axis": "along c"}}}, "structure": {"cell": {"a": 5.779, "c": 12.737}, "sites": [["La", "6c", 0, 0, 0.3753], ["Ir", "9d", 0.5, 0, 0.5], ["Sn", "3a", 0, 0, 0]], "relaxed_in": "r²SCAN", "starting_structure": "a guess, made by putting other elements into a known structure and scaling its cell"}, "ground_state": {"method": "r²SCAN", "program": "dft", "energy_above_hull_meV_per_atom": 110, "magnetic_order": "none"}, "notes_on_the_results": {"notes": ["By Löwdin's projections, Sn's valence shell holds 1.27 s and 2.88 p electrons, of which the p orbital along the axis of Vzz holds 0.99 electrons, and the two across it 0.95 each on average. These counts move charge from anions to cations, so they compare only between sites with like neighbours, and to about 0.03 electron. In our tests an imbalance of under 0.2 electron followed the gradient poorly. In a few test crystals an s electron was worth about +3.6 mm/s of shift, and a p electron −0.4."]}, "run_times": {"this_property": ["r²SCAN single point with electric field gradients (6 atoms, 15×15×15 k-mesh): 17 s on 16 vCPUs (AMD EPYC).", "r²SCAN single point with electric field gradients (6 atoms, 12×12×12 k-mesh): 14 s on 4 vCPUs (AMD EPYC).", "r²SCAN single point (6 atoms, 9×9×9 k-mesh): 22 s on 4 vCPUs (AMD EPYC).", "Together these used 6.9 vCPU-minutes."]}}